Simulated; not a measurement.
{"material": "amorphous Hf₅₁Nb₂₈Si₁₆Al₅ oxide", "family": "amorphous high-κ oxides", "design": {"base": "Hf", "second": "Al", "second_percent": 5, "third": "Si", "third_percent": 16, "fourth": "Nb", "fourth_percent": 28, "nitrogen": 0}, "nominal_atomic_percent": {"Al": 1.61, "Hf": 16.37, "Nb": 8.99, "O": 67.9, "Si": 5.14}, "method": "The learned potential PET-MAD-S 1.6 cooled 6 melts of about 98 atoms (starting temperature 4200 to 4500 K) at 93 to 98 K/ps, with its pressure corrected to DFT's, to 45% of their starting temperature, and then to 300 K in a few ps. r²SCAN+rVV10 then relaxed each glass's atoms and volume at 0 K. Springs kept the hot anions from pairing. So fast a quench leaves more disorder than a real glass has, and the composition may really crystallise or unmix. VASP then calculated the cells in r²SCAN+rVV10 at one k-point, without spin. A cell counts as relaxed if no force is over 0.15 eV/Å. A learned potential proposes how the ions follow a strain or a field, and directions in which it slides are pinned. That can leave one cell's modulus a fifth too high. The moduli are Voigt's averages, an upper bound. Neighbours are counted within 1.32 times the cation's usual distance to its three nearest anions, and their means are over the cations. The mean bond length averages each kind of bond's median. The formation energy is from the elements' crystals and molecules, whose runs had their own cutoff and k-meshes, with no correction. The electrons' responses are plain r²SCAN's. The spectrum is of independent electrons on a finer mesh, with the empty bands raised by HSE06's shift. Tauc's line is fitted where α is 30,000 to 200,000 per cm, and no gap is given where it ends well below the cells' lowest transitions. The index is at 633 nm, from ε∞ in a finite field, with that spectrum's dispersion.", "check_against_measurements": {"summary": "Against measurements on dense films and bulk glasses of oxides and oxynitrides, this method's mean error, and its root-mean-square error in a change, were: density 1% low and 5% (45 cases); Young's modulus 18% low and 21% (29 cases); index 1% high and 3% (34 cases); dielectric constant κ 3% low and 37% (76 cases); Tauc gap 13% low and 23% (31 cases, and 1 with no value). Over amorphous materials of all sorts, they were 1% high and 2% for 50 bond lengths, and 1% high and 13% for 53 coordination numbers. No formation energy or thermal conductivity was compared.", "properties": {"density": {"bar": "met", "least_change_taken_as_resolved": "12%"}, "Young's modulus": {"bar": "missed, with an error in a change of 21% (23% among films), against a bar of 11% and 64% for predicting no change", "least_change_taken_as_resolved": "26%"}, "refractive index": {"bar": "missed, with an error in a change of 4.1% among films, against a bar of 3.5% and 19% for predicting no change", "least_change_taken_as_resolved": "7%"}, "dielectric constant κ": {"bar": "missed, with an error in a change of 37% (45% among films), against a bar of 15% and 90% for predicting no change", "least_change_taken_as_resolved": "57%"}, "Tauc gap": {"bar": "missed, with an error in a change of 23%, against a bar of 9% and 39% for predicting no change", "least_change_taken_as_resolved": "26%"}, "mean bond length": {"bar": "missed, with an error in a change of 2.7% among films, against a bar of 2% and 22% for predicting no change", "least_change_taken_as_resolved": "4%"}, "mean coordination number": {"bar": "missed, with an error in a change of 13% (15% among films), against a bar of 10% and 69% for predicting no change", "least_change_taken_as_resolved": "17%"}}}, "density_g_per_cm3": {"mean": 6.374, "standard_error": 0.046, "cells": 6}, "youngs_modulus_gpa": {"mean": 105.16, "standard_error": 4.193, "cells": 6}, "refractive_index": {"mean": 2.002, "standard_error": 0.013, "cells": 4}, "static_dielectric_constant": {"mean": 14.908, "standard_error": 0.338, "cells": 4}, "tauc_gap_ev": {"mean": 4.468, "standard_error": 0.078, "cells": 4}, "mean_coordination": {"mean": 5.638, "standard_error": 0.035, "cells": 6}, "mean_bond_length_angstrom": {"mean": 1.999, "standard_error": 0.007, "cells": 6}, "formation_energy_ev_per_atom": {"mean": -3.298, "standard_error": 0.006, "cells": 6}, "reuss_lower_bound_on_youngs_modulus_gpa": 95.638, "neighbours": {"Al": {"O": {"number": 4.556, "median_distance_angstrom": 1.796}}, "Hf": {"O": {"number": 6.375, "median_distance_angstrom": 2.109}}, "Nb": {"O": {"number": 5.415, "median_distance_angstrom": 1.947}}, "O": {"Al": {"number": 0.103, "median_distance_angstrom": 1.796}, "Hf": {"number": 1.538, "median_distance_angstrom": 2.109}, "Nb": {"number": 0.721, "median_distance_angstrom": 1.947}, "Si": {"number": 0.302, "median_distance_angstrom": 1.63}}, "Si": {"O": {"number": 4.0, "median_distance_angstrom": 1.63}}}, "spectrum": {"note": "Near and below the gap it includes the defect states that so fast a quench leaves.", "photon_energy_ev": [3.5, 4.0, 4.5, 5.0, 5.5, 6.0, 6.5, 7.0, 7.5], "epsilon_2": [0.0, 0.003, 0.049, 0.383, 1.28, 2.29, 2.769, 3.156, 3.833]}, "notes_on_the_results": {"remarks": ["HSE06's highest filled and lowest empty levels at Γ, which may be a defect's, lie 4.49, 4.70, 4.55, 3.99 eV apart in the cells. It puts the six levels on each side of the gap 1.12 eV further apart, on average, than r²SCAN does.", "Tauc's line is fitted to the cells' mean r²SCAN spectrum of independent electrons, raised by that much, where α is 30,000 to 200,000 cm⁻¹. α first reaches 10,000 cm⁻¹ at 4.65 eV and 100,000 cm⁻¹ at 5.35 eV.", "The cells' own indices are 1.983, 1.980, 2.031, 2.015, and those cells' mean density is 6.393 g/cm³."]}, "run_times": ["melt and quench on the learned potential PET-MAD-S 1.6 (with VASP's single points, to correct its pressure), 6 runs (96 to 103 atoms): 3,744 to 7,792 s each on 4 vCPUs (AMD EPYC, Intel Xeon).", "r²SCAN+rVV10 relaxation in VASP, 6 runs (96 to 103 atoms): 332 to 2,267 s each on 16 vCPUs (AMD EPYC, Intel Xeon).", "r²SCAN response to a field in VASP, 4 runs (96 to 103 atoms): 1,593 to 3,016 s each on 16 vCPUs (AMD EPYC, Intel Xeon).", "r²SCAN response to a field in VASP (again, by damped steps, as the Born charges had missed their sum rule) (97 atoms): 5,295 s on 16 vCPUs (AMD EPYC).", "r²SCAN+rVV10 force constants in VASP, 4 runs (96 to 103 atoms): 659 to 1,319 s each on 16 vCPUs (AMD EPYC).", "r²SCAN+rVV10 elastic constants in VASP, 6 runs (96 to 103 atoms): 1,036 to 1,570 s each on 16 vCPUs (AMD EPYC).", "HSE06 levels in VASP, 4 runs (96 to 103 atoms): 246 to 378 s each on 16 vCPUs (AMD EPYC, Intel Xeon).", "r²SCAN optical spectrum in VASP, 4 runs (96 to 103 atoms): 970 to 1,243 s each on 16 vCPUs (AMD EPYC)."]}